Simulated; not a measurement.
{"formula": "LaY7O12", "space_group": "I2_12_12_1", "property": "relaxed structure and formation energy", "method": {"name": "r²SCAN", "program": "dft", "known_error": "On oxides and halides in our tests, it missed measured formation enthalpies by 0.07 eV per atom and volumes by 1% on average. Its competing phases and elements may have used one too. Put on one zero, their energies agreed within 0.13 meV per atom in nine of ten, but about one magnetic run in fifty ended in another state."}, "notes": ["A learned potential took the relaxation's first steps, and DFT finished it. No distortion of lower symmetry was looked for, except any that an order of spins or orbitals brings, so the crystal may be unstable against one.", "The hull is built from a list of measured and predicted phases of these elements, in the same method. Most of those were relaxed by a learned potential and then loosely by DFT, which in a few left the potential's cell as it was.", "In our tests the cohesive energies of 22 transition metals missed by 0.4 eV per atom on average, and a compound carries its elements' errors in proportion.", "A label such as Y1 counts that element's sites, in the structure's order.", "The formation energy is relative to double hcp La, hcp Y (ferromagnetic in r²SCAN, unlike the real metal; the moments lower that metal by about 40 meV per Y atom) and O₂ molecules.", "Our list of phases has no other structure of this formula, so none was compared.", "The gap in r²SCAN is typically 20 to 30% too narrow, by our tests."], "structure": {"cell": {"a": 10.697, "b": 10.707, "c": 10.721}, "sites": [["La", "4c", 0, 0.25, 0.2214], ["Y", "4a", 0.2852, 0, 0.25], ["Y", "4a", 0.7786, 0, 0.25], ["Y", "4b", 0.25, 0.214, 0], ["Y", "4b", 0.25, 0.7178, 0], ["Y", "4c", 0, 0.25, 0.7172], ["Y", "8d", 0.0025, 0.4989, 0.9955], ["O", "8d", 0.0977, 0.141, 0.869], ["O", "8d", 0.104, 0.3658, 0.3765], ["O", "8d", 0.1289, 0.4001, 0.6432], ["O", "8d", 0.1335, 0.0897, 0.134], ["O", "8d", 0.1394, 0.1305, 0.5988], ["O", "8d", 0.146, 0.3711, 0.0971]], "relaxed_in": "r²SCAN", "before_relaxation": {"source": "a guess, made by putting other elements into another crystal's structure, and relaxing or resizing it with learned potentials", "space_group": "I2_12_12_1", "cell": {"a": 10.705, "b": 10.707, "c": 10.717}, "sites": [["La", "4c", 0, 0.25, 0.222], ["Y", "4a", 0.2847, 0, 0.25], ["Y", "4a", 0.7785, 0, 0.25], ["Y", "4b", 0.25, 0.2145, 0], ["Y", "4b", 0.25, 0.7179, 0], ["Y", "4c", 0, 0.25, 0.7175], ["Y", "8d", 0.0022, 0.499, 0.9958], ["O", "8d", 0.098, 0.1411, 0.8691], ["O", "8d", 0.1038, 0.3658, 0.3766], ["O", "8d", 0.1289, 0.4002, 0.6432], ["O", "8d", 0.1334, 0.0899, 0.1342], ["O", "8d", 0.1397, 0.1304, 0.5984], ["O", "8d", 0.1455, 0.3711, 0.0973]]}}, "values": {"formation_energy_eV_per_atom": -3.835, "energy_above_hull_meV_per_atom": 13, "cohesive_energy_eV_per_atom": 7.18, "band_gap_eV": 4.31, "gap_is_direct": false, "least_direct_gap_eV": 4.45, "density_g_per_cm3": 5.16, "volume_Å3_per_atom": 15.35, "magnetic_order": "none", "dimensions_of_bonding": 3, "is_polar": false, "nearest_neighbours_Å": {"Y–O": 2.23, "La–O": 2.35}, "neighbours": {"La": "6 O (2 at 2.35, 2 at 2.42 and 2 at 2.43 Å)", "Y1, Y2, Y3, Y4, Y5 and Y6": "6 O at 2.23 to 2.37 Å", "O1, O3 and O5": "4 Y at 2.24 to 2.37 Å", "O2, O4 and O6": "3 Y at 2.23 to 2.34 Å and 1 La at 2.35 to 2.43 Å"}, "shortest_distances_of_other_pairs_Å": {"Y–Y": 3.51, "La–Y": 3.59}, "lowest_mixture_of_other_formulas": [{"formula": "Y2O3", "space_group": "Ia-3", "share_of_atoms": 0.875, "formation_energy_eV_per_atom": -3.871, "structure_is_from": "the Materials Project"}, {"formula": "La2O3", "space_group": "P-3m1", "share_of_atoms": 0.125, "formation_energy_eV_per_atom": -3.683, "structure_is_from": "the Materials Project"}], "energy_above_that_mixture_meV_per_atom": 13}, "notes_on_the_results": {"notes": ["Through its 6 O, La shares edges with 6 Y, and corners with 6 Y. Through its 6 O, each Y shares edges with 0 to 2 La and 4 to 6 Y, and corners with 0 to 2 La and 4 to 6 Y (Y–O–Y 122 to 130°).", "The relaxed crystal is itself among the listed phases, one built by analogy with a form of DyY₇O₁₂.", "No moments survive from a start with parallel spins.", "The band gap is indirect, from the zone-boundary point k = (0, 0, 1) to Γ. The least direct gap lies at Γ. Here k is in the reciprocal axes of the conventional cell."]}, "run_times": {"relaxation_and_ground_state": ["The learned potential PET-MAD, first guess at the structure, which DFT may not use (40 atoms): 10 s on 4 vCPUs (Intel Xeon).", "r²SCAN single point, 2 runs (40 atoms): 27 s (3×3×3 k-mesh, spin-polarised) and 27 s (72 k-points) on 16 vCPUs (AMD EPYC).", "r²SCAN relaxation (40 atoms, 3×3×3 k-mesh, 4 steps): 20 s on 16 vCPUs (AMD EPYC).", "r²SCAN single point with band energies, 2 runs (40 atoms, 3×3×3 k-mesh): 22 s (bands at 9 k-points) and 38 s (bands at 37 k-points) on 16 vCPUs (AMD EPYC).", "Together these used 36 vCPU-minutes."]}}